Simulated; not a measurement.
{"step": "Ir(C2H4)2(acac)* → Ir(C2H4)(acac)* + C2H4*", "covered_by": "acac*, 3 in the cell, or 1.6 a nm²", "abbreviations": {"acac": "acetylacetonate, C5H7O2"}, "face": "Ir(211)", "about": "Part of a network of reactions for the thermal atomic layer deposition of Ir on itself. The slab was cut from the crystal at rev-vdW-DF2's lattice (a = 3.859 Å), and is 8.5 Å thick, with its lowest 50% of atoms held. It has (111) terraces three atoms wide, between (100) steps. In rev-vdW-DF2's tests of this slab with Cl, CO and an adatom, a finer k-mesh than the energies' moved an energy of adsorption by up to 0.008 eV (0.4%), a wider cell (where the site was the same) by 0.009 eV (0.5%), and more held layers by 0.02 eV (1.2%), where the percentages are of those energies' mean size.", "method": "Plane-wave PAW DFT in our DFT code. rev-vdW-DF2 made the structures and vibrations, from starts that learned potentials proposed, and r²SCAN+rVV10, optB88-vdW and RPBE are single points on those structures. optB88-vdW is close kin to rev-vdW-DF2, so their agreement shows little. RPBE has no dispersion, so it binds large fragments too weakly, to the slab and to each other. A star marks what is adsorbed. Energies are electronic, with no zero-point energy unless they say so. PET-MAD ran with D3 dispersion. The slab is Ir120, with its lowest 60 atoms held, in a cell of 1.82 nm² by 27.5 Å, with a dipole correction. Its k-mesh is 2×2 shifted for structures and 2×2 shifted for energies, which are extrapolated from a Gaussian smearing of 0.2 eV. Each energy had a search for lower electronic states. rev-vdW-DF2's also tested for a magnet, and the other methods have spin only where it found one. In a bond or a structure the slab's atoms are marked (s) and the layer's (l), and z is from the slab's highest atom under the layer alone. Atoms count as bonded within 1.22 times the sum of their covalent radii plus 0.1 Å, and hollows of different stacking aren't told apart. Wavenumbers are with the slab held still, so by the reduced mass the stretch of a bond to one of its atoms is too low, by up to about half where that atom is much the lighter. The layer is held still too, so the stretch of a heavy atom's bond to one of its light atoms can be several times too low. The layer's copies are spectators, and whatever the equation names is added to them. Every structure has that same count, which stay whole on the slab but are arranged anew, and its energy is taken against the layer alone, as its own search arranged it, which needn't be the lowest way. What is added can squeeze the spectators into the rest of a small cell, which can cost more than on a wide face at this coverage. Only a metal atom that is added, bare or in a complex, may bond to spectators, and not if one of its ligands is their like. Any other bond to one counts as another species, and so as another step. Whether such a layer would form, or last at a process's temperature, isn't tested here. Each reactant and product is at its lowest found, in a cell of its own with the whole layer. But Ir(C2H4)2(acac)* was sought by landing the free molecule, so a lower form may lie behind a barrier. A path may pass through such a form, and the values still count from the given one.", "the_layer_alone_in_rev-vdW-DF2": {"copies_by_their_bonds": {"C to 1 Ir (×2); O to 1 Ir (×2)": 2, "C to 1 Ir (×3); O to 1 Ir (×2)": 1}}, "search": "The learned potential PET-MAD began 32 scans, tried tops in 96 further arrangements of the spectators, and refined the lowest. DFT tried 2 of its lowest paths, and a lower one may exist. Moves between sites, of the spectators too, are taken to be faster than the step.", "known_errors": ["Against 15 barriers of small molecules on Ru, Rh, Ir and NiAl, derived from measurements (three are those of functionals that match molecular beams, one of them RPBE), the mean absolute error was 0.41 eV (46% of the mean size) in rev-vdW-DF2, 0.50 (55%) in r²SCAN+rVV10, 0.35 (39%) in optB88-vdW and 0.16 (18%) in RPBE. On average rev-vdW-DF2 put the 7 from the gas 0.56 eV (77%) too low, the 5 splittings on the surface 0.29 eV (31%) too low and the 3 recombinations 0.28 eV (22%) too high. In rev-vdW-DF2, 29 differences between them of over 0.2 eV (0.87 on average) were 58% off, and 86% had the right sign. So rev-vdW-DF2 missed our pass mark (0.2 eV and 25%, with differences under 50% off and 85% right in sign). RPBE met it. Trends between faces are barely tested. No measured case had a halogen, a precursor or a large ligand, or was on Mo or a silicide.", "In all 26 whole reactions that were checked against tabulated enthalpies (of metal halides, carbonyls and RuO₄), all four methods put the way from the gaseous precursor to the film too far uphill, by a mean 1.6 to 1.9 eV a molecule (47% to 57% of the mean size). Their spread doesn't show this error, and how it's shared among the steps is unknown.", "That check is of clean faces. Among spectators only two values were checked, water's binding among O on Ru and CO's barrier to burning among O on Rh (with 0.44 of a layer, against the measured 0.5), and the mean absolute error was 0.18 eV (20% of the mean size) in rev-vdW-DF2, 0.33 (37%) in r²SCAN+rVV10, 0.18 (21%) in optB88-vdW and 0.27 (30%) in RPBE. These are too few for a pass.", "A lower arrangement may exist. A fragment that is no step's reactant has seldom had such a start.", "Of 161 random states and tops on covered faces, a search twice as long from another seed found one lower by over 0.1 eV for 29 (18%), by 1.12 eV at most, and only a higher one for 25. It found one for 1 of the 2 that had none.", "In 14 random cases with no spin in the narrower cells, VASP's r²SCAN+rVV10 gave the saddles' heights over their two ends within 0.008 eV of this program's on average (1.0% of their mean size), and 0.04 eV at worst."], "outcome": "The top is a saddle that was converged on DFT's forces, with a negative curvature along its mode. DFT relaxations from its two sides gave the structures before and after it. Those could stop at 0.05 eV/Å, so either may be a shelf and no true minimum. It's the highest point of a path of several stages, not all of which DFT followed. The reactants are still whole on both sides of this saddle, so it only changes how they're bound. ", "top_above_the_reactants_eV": {"covered": {"r²SCAN+rVV10": 0.7, "optB88-vdW": 0.63, "RPBE": 0.51}, "clean": {"rev-vdW-DF2": 0.22, "r²SCAN+rVV10": 0.33, "optB88-vdW": 0.14, "RPBE": -0.04}}, "top_above_the_free_molecule_eV": {"covered": {"r²SCAN+rVV10": -2.04, "optB88-vdW": -1.97, "RPBE": 0.78, "signs": "differ, but only by RPBE's"}, "clean": {"rev-vdW-DF2": -2.98, "r²SCAN+rVV10": -3.59, "optB88-vdW": -2.95, "RPBE": -0.5}}, "rise_of_the_top_from_the_clean_face_eV": {"r²SCAN+rVV10": 1.55, "optB88-vdW": 0.99, "signs": "agree"}, "entrance": "PET-MAD pressed the molecule through the layer onto the slab and lifted it off in several ways, and DFT relaxed only the highest point of the lowest one or two, with the height of its centre held and springs that keep its bonds from stretching far, which can raise it. A point whose layer then moved by over 0.8 Å is passed over, so the easiest way in may be lower. It lay 4.2 Å from the slab, and at -0.35 eV against the free molecule in rev-vdW-DF2. So no clear barrier over the gas was seen, but the potential may hide one further in. The layer moved by up to 0.7 Å in that relaxation, so a point further in may lie higher.", "rates": {"about": "By transition-state theory, at kT/h over the highest in free energy of the top and the two sides, with no tunnelling, diffusion or count of equivalent paths. Where two fragments meet, a constant is per site, and is to be multiplied by both coverages. The adsorbate's atoms vibrate harmonically on a rigid slab, with imaginary modes and those under 50 cm⁻¹ raised to that, which understates the entropy of what is loosely bound. They leave out the layer's own vibrations and the entropy of its arrangements. The products apart have no energy here, so no rise to them is counted.", "°C": [200, 300, 400], "forward": {"rev-vdW-DF2_zero_point_change_to_the_top_eV": -0.08, "rev-vdW-DF2_prefactor_over_the_top_at_300_°C_per_s": "1.8e+12", "log10_rate_constant_per_s": {"rev-vdW-DF2": [6.5, 7.5, 8.3], "r²SCAN+rVV10": [5.6, 6.8, 7.6], "optB88-vdW": [6.3, 7.4, 8.1], "RPBE": [7.6, 8.5, 9.0], "range": [2.0, 1.7, 1.4], "range_without_RPBE": [0.9, 0.7, 0.7]}}, "from_the_gas": {"about": "Of an ideal gas that is trapped at every collision, and then either leaves or takes this step, on 15 sites a nm². It assumes a free way to where the path begins, which may be a ready hole in the layer, so the real chance may be orders of magnitude lower.", "collisions_per_site_and_s_at_10_Pa": [4300.0, 3900.0, 3600.0], "log10_chance_per_collision_if_the_way_in_is_free": {"rev-vdW-DF2": [0.0, 0.0, 0.0], "r²SCAN+rVV10": [0.0, 0.0, 0.0], "optB88-vdW": [0.0, 0.0, 0.0], "RPBE": [-14.6, -13.1, -12.0], "range": [14.6, 13.1, 12.0], "range_without_RPBE": [0.0, 0.0, 0.0]}}}, "in_rev-vdW-DF2": {"apart": {"Ir(C2H4)2(acac)*": "Ir to 2 Ir"}, "along_the_path": {"before": {"eV_against_the_top_on_the_structures_mesh": -0.28, "parting_Ir1–C5_Å": 2.17, "bonded": "Ir to 2 Ir; C to 1 Ir"}, "top": {"eV_against_the_top_on_the_structures_mesh": 0.0, "parting_Ir1–C5_Å": 2.14, "bonded": "Ir to 2 Ir; C to 1 Ir"}, "after": {"eV_against_the_top_on_the_structures_mesh": -0.39, "parting_Ir1–C5_Å": 2.15, "bonded": "Ir to 3 Ir; C to 1 Ir"}}, "at_the_top": {"bonds_to_the_slab_Å": {"Ir1–Ir(s)": [2.61, 2.65], "C8–Ir(s)": [2.23]}, "own_bonds_Å": {"Ir1–C2": 2.17, "Ir1–C5": 2.14, "C2–C5": 1.43, "Ir1–C11": 2.1, "C8–C11": 1.45, "C14–C18": 1.49, "Ir1–O19": 2.09, "C18–O19": 1.29, "C18–C20": 1.4, "C20–C22": 1.4, "C22–C23": 1.51, "Ir1–O27": 2.15}, "bader_charge_e": 0.1, "bader_charges_e": {"Ir1": 0.75, "C2": -0.11, "C5": -0.1, "C8": -0.15, "C11": -0.09, "C14": 0.02, "C18": 0.72, "O19": -1.07, "C20": -0.05, "C22": 0.78, "C23": 0.03, "O27": -1.07}, "work_function_eV": {"the_layer_alone": 4.23, "with_it": 3.85}, "wavenumbers_cm-1": "225i 38 61 66 68 83 98 111 115 129 148 154 169 176 199 207 230 241 250 256 315 374 410 426 486 505 529 567 615 635 668 743 762 794 827 880 917 921 923 940 955 990 992 1006 1008 1012 1025 1122 1168 1176 1181 1183 1255 1326 1335 1339 1373 1391 1408 1414 1424 1429 1431 1466 1506 1532 2668 2918 2944 2974 2992 3008 3012 3027 3039 3052 3059 3062 3085 3098 3130", "to_the_nearest_spectators_Å": ["H7–H(l) 2.22", "H6–O(l) 2.23", "H15–O(l) 2.51"]}}, "notes": ["On the clean face, the reactants are still whole on both sides of the saddle, so it only changes how they're bound.", "Where a top lies below the reactants or the products, the barrier is only the rise to the higher of those.", "In RPBE the reactant lies above the free molecule at this structure, so barriers and rates from that state mean little there."], "doubts": ["Some of these results are doubtful; see the notes after them."], "notes_on_the_results": {"doubts": ["On PET-MAD 16 of 112 starts of Ir(C2H4)2(acac)* on the clean face broke up, so it may split as it lands. Its state is only the lowest that stayed whole."]}, "run_times": ["a search for a fragment's layers with the learned potential PET-MAD (260 atoms): 10,130 s on 16 vCPUs (AMD EPYC).", "anneals by molecular dynamics, and relaxations with a learned potential, and not DFT (162 atoms): 131 s on one shared H100.", "relaxations with a learned potential, and not DFT (162 atoms): 2 s on one shared H100.", "rev-vdW-DF2 relaxation of a slab in our DFT code, 5 runs (162 atoms): 926 to 1,921 s each on 16 vCPUs (AMD EPYC, Intel Xeon).", "rev-vdW-DF2 single point on a slab in our DFT code, with a search for lower electronic states, 4 runs (162 to 189 atoms): 196 to 1,915 s each on 16 vCPUs (AMD EPYC, Intel Xeon).", "a search for a fragment's poses with the learned potential PET-MAD (147 atoms): 2,318 s on 16 vCPUs (AMD EPYC).", "a search for a step's saddles with the learned potential PET-MAD, 2 runs (147 to 189 atoms): 3,464 to 5,212 s each on 16 vCPUs (Intel Xeon).", "a search for a fragment's poses among spectators with the learned potential PET-MAD (189 atoms): 4,434 s on 16 vCPUs (Intel Xeon).", "rev-vdW-DF2 search for a saddle and its ends in our DFT code, with the learned potential PET-MAD choosing the steps (189 atoms): 24,104 s on 16 vCPUs (Intel Xeon).", "r²SCAN+rVV10 single point on a slab in our DFT code, with a search for lower electronic states, 2 runs (162 to 189 atoms): 373 to 623 s each on 16 vCPUs (AMD EPYC, Intel Xeon).", "optB88-vdW single point on a slab in our DFT code, with a search for lower electronic states, 2 runs (162 to 189 atoms): 160 to 248 s each on 16 vCPUs (AMD EPYC, Intel Xeon).", "RPBE single point on a slab in our DFT code, with a search for lower electronic states, 2 runs (162 to 189 atoms): 88 to 156 s each on 16 vCPUs (AMD EPYC, Intel Xeon).", "rev-vdW-DF2 force constants of an adsorbate by finite differences in our DFT code, 5 runs (189 atoms): 2,249 to 5,393 s each on 16 vCPUs (Intel Xeon)."]}